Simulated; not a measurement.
{"formula": "Cu2CdSiSe3S", "space_group": "Cm", "property": "point defect", "of": {"defect": "F on Se's site", "site": ["Se", "2a", 0.6423, 0, 0.2172]}, "method": {"name": "r²SCAN supercell at one k-point, searched from several starting structures in PBEsol, corrected for its size, and set against HSE06's band edges", "program": "VASP 6.6.1, with our DFT code for the band edges and the permittivity, and pydefect 0.10.1 for the correction"}, "notes": ["F₂ is taken as no richer than at 1000 K and 1 bar, and all else is at 0 K.", "Only the nearest neighbours are listed, so longer bonds may be left out.", "The remaining notes are on the crystal's structure and ground state.", "r²SCAN puts Cu's and Ag's filled d levels too high, so such a compound's gap is typically 0.6 to 1.1 eV too narrow, and can close."], "structure": {"cell": {"a": 7.996, "b": 8.022, "c": 6.658, "beta": 126.3}, "sites": [["Cu", "4b", 0, 0.2357, 0], ["Cd", "2a", 0.4883, 0, 0.4791], ["Si", "2a", 0.9994, 0, 0.4806], ["Se", "2a", 0.6423, 0, 0.2172], ["Se", "4b", 0.1274, 0.2235, 0.7484], ["S", "2a", 0.0897, 0, 0.2321]], "relaxed_in": "r²SCAN", "starting_structure": "a calculated one from the Open Quantum Materials Database"}, "values": {"host_band_gap_eV": 1.67, "stable_charges": [1, 0], "transition_levels": [{"charges": "+1/0", "above_valence_band_eV": 1.59, "below_conduction_band_eV": 0.08}], "formation_energy_with_fermi_level_at_valence_band_top_eV": {"+1": 0.57, "0": 2.17, "-1": 3.96}, "formation_energy_with_fermi_level_in_mid_gap_eV": 1.41, "growth_for_these_energies": {"favours_the_defect": "most", "chemical_potentials_from_elements_at_0_K_eV": {"F": -4.14, "Se": -0.63}, "in_equilibrium_with": ["the phases into which the crystal would decompose, in its place", "solid CdSe from the Materials Project", "solid Cu₄Si from our own calculations", "solid Cd₄SiSe₆ from the Materials Project", "solid Cu₂CdSiSe₄ from the Materials Project", "solid SiF₄ from the Materials Project"]}, "unpaired_electrons": {"+1": 0, "0": 1}}, "ground_state": {"method": "r²SCAN", "program": "our DFT code", "energy_above_hull_meV_per_atom": 7, "magnetic_order": "none"}, "notes_on_the_results": {"notes": ["Charges from +1 to −1 were calculated, in a supercell of 48 atoms whose images lie 10.4 Å apart. There, at one mean-value k-point, away from Γ, VASP relaxed 13 defect structures with PBEsol, and then, with r²SCAN, the best at each charge that the defect held. A relaxation stops, often at its first step in the second functional, once it is predicted to gain under 4 meV more in the first or 8 meV in the second, and that gain is counted. One that runs out of steps may have up to 50 meV left. The size correction (after Kumagai and Oba) uses a static permittivity of 10.1 to 11.2 by axis. Of two sites it is on the one that is lowest at a charge of +1, by 0.10 eV in PBEsol. Its other charges were started only there, and on another site its levels may differ.", "Aligned by the mean electrostatic potential, HSE06's valence-band top lies 0.62 eV below r²SCAN's, and its conduction-band bottom 0.13 eV above r²SCAN's, whose gap is 0.92 eV with the supercell's settings. Unless it is said below, a deep level stays put while those edges move, so its depth changes by that edge's shift.", "No negative state was found to be stable in the gap (though the crossing (0/−1) lies only 0.12 eV inside the conduction band).", "At a charge of +1, it has 1 Si at 1.61 Å, where Se had 1 Si at 2.30 Å, 2 Cu at 2.44 Å and 1 Cd at 2.66 Å (of which 2 Cu are now 3.48 Å away and 1 Cd is now 3.46 Å away), and lies 0.8 Å off the site. At a charge of 0, with one unpaired electron and 45% of the atoms' spin on one Cd, it has 1 Si at 1.62 Å and 1 Cd at 2.75 Å, where Se had 1 Si at 2.30 Å, 2 Cu at 2.44 Å and 1 Cd at 2.66 Å (of which 2 Cu are now 3.37 to 3.42 Å away), and lies 0.9 Å off the site.", "At a charge of −1 it or the atoms near it can rearrange, but the best such structure that was found misses being stable by 0.12 eV where it comes nearest: it has 1 Cd at 2.21 Å and 2 Cu at 2.23 to 2.28 Å, where Se had 1 Si at 2.30 Å, 2 Cu at 2.44 Å and 1 Cd at 2.66 Å (of which 1 Si is now 3.26 Å away), and lies 1.0 Å off the site, and one Cd atom has moved 1.3 Å towards the defect's site.", "These energies put the crystal 7 meV per atom above its competing phases of other formulas, which is within the functional's error, so it is taken as level with them, which narrows the chemical potentials' range or fixes them."], "on_the_method": {"known_error": "Twenty donors' levels were 0.15 eV from measured ones on average, but the seven deeper than 0.1 eV were 0.4 off and the worst 1.4; formation energies were 0.5 eV off for Schottky and Frenkel pairs, nearly all in halides, and a like calculation of neutral oxygen vacancies was 0.8 eV off."}}, "run_times": {"this_property": ["Our DFT code, r²SCAN single point (8 atoms, 60 k-points): 9 s on 4 vCPUs (AMD EPYC).", "Our DFT code, HSE06 single point with band energies (8 atoms, 100 k-points, bands at 2 k-points): 2.0 min on 16 vCPUs (Intel Xeon).", "Our DFT code, r²SCAN single point with band energies (8 atoms, 5×5×5 k-mesh, bands at 4 k-points): 28 s on 4 vCPUs (Intel Xeon).", "Our DFT code, r²SCAN DFPT Γ-point phonons, permittivity and Born charges with their ground state (8 atoms, 128 k-points, 432-point k-mesh for the density and further k-points of its own for the field's response): 2.2 min on 16 vCPUs (AMD EPYC).", "pydefect, finite-size charge corrections, 12 runs: 2 to 5 s each on 4 vCPUs (Intel Xeon), summing to 41 s.", "Its runs, timed or not, include those on the perfect crystal, and any on an element, but not those behind its hull of competing phases."]}}